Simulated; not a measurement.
{"formula": "Co3RuIr4", "space_group": "P4/mmm", "property": "electric field gradients and quadrupole couplings", "method": {"name": "r²SCAN", "program": "dft", "known_error": "These runs use the DFT code's usual PAW data, as the ground state did."}, "notes": ["The gradients are for atoms at rest. Vzz is the tensor's principal value of largest size. A coupling is the size of eQVzz/h, for the isotope's tabulated quadrupole moment Q (Stone, IAEA, INDC(NDS)-0833, 2021). A site's number counts its element's sites in the structure's order.", "Spin–orbit coupling is left out, which can move the gradients at and beside Ir. In our tests it moved some heavy elements' by next to nothing, and Bi's in Bi₂Se₃ by over half.", "The gradients are those of the magnetic state, whose order, uneven filling of the orbitals or slight distortion can give a site a gradient or an asymmetry that the structure's symmetry forbids. Where it makes a site's atoms differ, the largest is given. An NQR line leaves out the hyperfine field of that order, which would split it.", "The remaining notes are on the crystal's structure and ground state.", "r²SCAN puts the magnetic metals Cr, Fe and Co too low in energy beside many of their compounds, so one that has been made can seem unstable, most of all where that element is among its competing phases.", "r²SCAN can give a metal moments that are too large, or that the real one lacks, and can choose the wrong order."], "caution": "Some of these results are doubtful; see the notes after them.", "structure": {"cell": {"a": 2.68, "c": 14.422}, "sites": [["Co", "1a", 0, 0, 0], ["Co", "2g", 0, 0, 0.2431], ["Ru", "1b", 0, 0, 0.5], ["Ir", "2h", 0.5, 0.5, 0.1223], ["Ir", "2h", 0.5, 0.5, 0.3693]], "relaxed_in": "r²SCAN", "starting_structure": "a calculated one from the Alexandria database"}, "values": {"sites": {"Co1": {"Vzz_1e21_V_per_m2": 3.39, "asymmetry": 0.0, "isotope": "59Co", "quadrupole_coupling_size_MHz": 34.4, "highest_NQR_line_MHz": 7.38}, "Co2": {"Vzz_1e21_V_per_m2": -1.28, "asymmetry": 0.0, "isotope": "59Co", "quadrupole_coupling_size_MHz": 13.0, "highest_NQR_line_MHz": 2.78}, "Ru": {"Vzz_1e21_V_per_m2": -1.41, "asymmetry": 0.0, "isotope": "101Ru", "quadrupole_coupling_size_MHz": 15.7, "highest_NQR_line_MHz": 4.7}, "Ir1": {"Vzz_1e21_V_per_m2": 11.9, "asymmetry": 0.0, "Vzz_axis": "along c", "isotope": "191Ir", "quadrupole_coupling_size_MHz": 234, "highest_NQR_line_MHz": 117}, "Ir2": {"Vzz_1e21_V_per_m2": 7.56, "asymmetry": 0.0, "Vzz_axis": "along c", "isotope": "191Ir", "quadrupole_coupling_size_MHz": 149, "highest_NQR_line_MHz": 74.6}}}, "ground_state": {"method": "r²SCAN", "program": "dft", "energy_above_hull_meV_per_atom": 64, "magnetic_order": "ferrimagnetic"}, "notes_on_the_results": {"notes": ["By Löwdin's projections in the DFT code, Ir1's d orbitals hold 8.01 electrons, and dxy + dx²−y² − (dxz + dyz)/2 − dz² is −0.09, with z along the axis of Vzz; Ir2's d orbitals hold 7.91 electrons, and dxy + dx²−y² − (dxz + dyz)/2 − dz² is −0.04, with z along the axis of Vzz. These counts move charge from anions to cations, so they compare only between sites with like neighbours, and to about 0.03 electron. A positive imbalance makes Vzz more positive, but uneven p orbitals, which aren't counted, often outweigh it.", "The gradient at Ir1 and Ir2 is less sure than the known error says.", "At Co1, Co2 and Ru, a coarser mesh of k-points may change the gradient by up to a quarter, or by 0.04 × 10²¹ V/m² where it is small."]}, "run_times": {"this_property": ["r²SCAN single point with electric field gradients (8 atoms, 3,600 k-points, spin-polarised): 2.4 min on 16 vCPUs (AMD EPYC).", "r²SCAN single point with electric field gradients on a coarser k-mesh as a check (8 atoms, 1,734 k-points, spin-polarised): 7.1 min on 4 vCPUs (Intel Xeon).", "r²SCAN single point (8 atoms, 900 k-points, spin-polarised): 99 s on 4 vCPUs (AMD EPYC).", "Together these used 73 vCPU-minutes."]}}